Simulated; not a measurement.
{"formula": "InP", "space_group": "F-43m", "property": "a dopant's or impurity's charge states, levels and formation energy", "of": {"defect": "Cd on In's site"}, "series": ["Guests on In's site in InP (F-43m)", "Cd on In's site in different crystals"], "results": {"r²SCAN+rVV10": {"method": {"name": "r²SCAN+rVV10 supercell at one k-point, searched from several starting structures in PBEsol, with more supplied afterwards, corrected for its size, and set against HSE06's band edges, with the energies of the states that are stable or nearly so from a larger supercell of 128 atoms at four k-points", "program": "VASP 6.6.1 for the supercells and the alignment of the band edges, and our DFT code for the host's permittivities, gap in HSE06 and competing phases, with our own scripts for the search, the relaxations and the size correction", "known_error": "As it's run here, 23 levels of single acceptors were 0.20 eV from measured ones on average, or 48% of their mean depth, and mostly too deep. It gave no value for 1 more, which may be the harder ones. The tests of the method as it's run here weren't blind: the calculation, and our rules for which values count, were refined after results on those cases had been seen, though nothing was fitted to them. With earlier builds and no larger supercell, a blind test missed our pass mark on 15 acceptors, whose depths were 0.20 eV from measured ones on average (75% of the mean depth), and mostly too large. Formation energies were checked only for 8 interstitial 3d metals in Si, and were 0.43 eV (16%) from measured ones on average, and mostly too low.", "formation_energies": "They are VASP's, all lowered by 0.01 eV, which is our DFT code's difference from it on single points at a charge of −1, each with its own elements. That is because VASP's PAW files here are lighter."}, "values": {"host_band_gap_in_HSE06_eV": 1.42, "stable_charges": [0, -1], "transition_levels": [{"charges": "0/-1", "rests_on": "a hydrogen-like model with r²SCAN's band mass", "above_valence_band_eV": 0.04, "below_conduction_band_eV": 1.37, "kind": "shallow acceptor"}], "formation_energy_with_fermi_level_at_valence_band_top_eV": {"+1": 1.7, "0": 1.08, "-1": 1.12}, "formation_energy_with_fermi_level_in_mid_gap_eV": 0.42, "growth_for_these_energies": {"favours_the_defect": "most", "chemical_potentials_from_elements_at_0_K_eV": {"Cd": -0.04, "In": -0.47}, "in_equilibrium_with": ["solid Cd₃P₂ from the Materials Project", "solid CdP₂ from the Materials Project"]}}, "bader_charges": {"method": "Bader's partition of r²SCAN+rVV10's density in our DFT code, on VASP's structures and spins, in units of e. They are usually much smaller than formal charges.", "by_the_cell's_charge": {"−1": {"guest": 0.62, "atom_that_it_replaces": 0.97, "nearest_neighbours": [{"element": "P", "count": 4, "mean_charge": -0.96, "in_the_perfect_crystal": -0.97}]}}}, "second_code": {"method": "Our DFT code repeated the stable states in r²SCAN+rVV10 as single points on VASP's structures and spins, with its own PAW files and its own energies of the elements. It then searched each for a lower electronic state, with the spin free and the atoms held. The structures, the band edges, any change in a larger supercell and any hydrogen-like estimate are taken from the first calculation, so those aren't checked.", "formation_energy_from_the_elements_in_mid_gap": {"VASP_eV": 0.85, "dft_eV": 0.84, "difference_as_percent": -1.6}, "search_by_charge": {"−1": "It found no state more than 0.05 eV lower."}}}, "HSE06": {"method": {"name": "HSE06 supercell at one k-point, with the atoms relaxed from where r²SCAN+rVV10 left them after a search in PBEsol, and from the structures that were supplied afterwards, and corrected for its size, with r²SCAN+rVV10's changes of energy in a larger supercell of 128 atoms at four k-points", "program": "Our DFT code, after the semilocal runs in VASP 6.6.1, with our own scripts for the search, the relaxations and the size correction", "known_error": "As it's run here, 22 levels of single acceptors were 0.12 eV from measured ones on average, or 29% of their mean depth. It gave no value for 2 more, which may be the harder ones. The tests of the method as it's run here weren't blind: the calculation, and our rules for which values count, were refined after results on those cases had been seen, though nothing was fitted to them."}, "values": {"host_band_gap_eV": 1.42, "stable_charges": [0, -1], "transition_levels": [{"charges": "0/-1", "rests_on": "a hydrogen-like model with r²SCAN's band mass", "above_valence_band_eV": 0.04, "below_conduction_band_eV": 1.37, "kind": "shallow acceptor"}]}}, "DD-RSH-CAM": {"method": {"name": "DD-RSH-CAM supercell at one k-point, with the atoms relaxed from where r²SCAN+rVV10 left them after a search in PBEsol, and from the structures that were supplied afterwards, and corrected for its size, with r²SCAN+rVV10's changes of energy in a larger supercell of 128 atoms at four k-points", "program": "Our DFT code, after the semilocal runs in VASP 6.6.1, with our own scripts for the search, the relaxations and the size correction", "known_error": "As it's run here, 20 levels of single acceptors were 0.53 eV from measured ones on average, or 122% of their mean depth, and mostly too deep. We count that as a miss. It gave no value for 4 more, which may be the harder ones. The tests of the method as it's run here weren't blind: the calculation, and our rules for which values count, were refined after results on those cases had been seen, though nothing was fitted to them."}, "values": {"host_band_gap_eV": 1.45, "stable_charges": [0, -1], "transition_levels": [{"charges": "0/-1", "rests_on": "a hydrogen-like model with r²SCAN's band mass", "above_valence_band_eV": 0.04, "below_conduction_band_eV": 1.41, "kind": "shallow acceptor"}]}}}, "agreement": "The functionals r²SCAN+rVV10, HSE06 and DD-RSH-CAM agree that this defect can turn negative (an acceptor level), and that it is stable at a charge of 0 and −1. A level counts here however deep it is, and needn't dope the crystal. The one level that can be compared is (0/−1): r²SCAN+rVV10, HSE06 and DD-RSH-CAM make it shallow by the same hydrogen-like model, and differ by under 1% of the gap. These results aren't independent: they share the structures that were supplied, the hybrids otherwise start from r²SCAN+rVV10's structures and spins, or from each other's, and try no other charge, and r²SCAN+rVV10 takes HSE06's band edges.", "formation_energy_from_the_elements_in_mid_gap": {"about": "The guest comes from its element at 0 K, and any atom that it replaces returns to its own, so no compound limits their chemical potentials. The Fermi level is in the middle of HSE06's gap, and each method has its own lowest charge there. The elements have r²SCAN's structures and magnetic orders in each method, but for weak moments and moves worth under 0.05 eV, and any change that r²SCAN found in a larger supercell is added in each. Unless it's noted otherwise, the r²SCAN and rev-vdW-DF2 values are VASP's, shifted by our DFT code's difference from it on single points in r²SCAN. The HSE06 value comes from the same code and supercells as its levels, with no dispersion forces. The rev-vdW-DF2 value comes from single points in VASP on r²SCAN's structures and spins, at each charge within 0.5 eV of the lowest in r²SCAN. HSE06's and rev-vdW-DF2's formation energies haven't been checked against measurements.", "r²SCAN+rVV10": {"program": "VASP, shifted towards our DFT code", "charge": -1, "energy_eV": 0.84}, "HSE06": {"program": "our DFT code", "charge": -1, "energy_eV": 0.81, "by_charge_with_fermi_level_at_valence_band_top_eV": {"−1": 1.52}}, "rev-vdW-DF2": {"program": "VASP, shifted towards our DFT code", "charge": -1, "energy_eV": 0.63}, "agreement": {"on_the_sign": "they agree", "spread_eV": 0.21, "spread_as_percent_of_the_mean_size": 28}}, "explaining_quantities": {"about": "These are for the first supercell, and the charges that came out stable, except those whose energy is only an estimate. Each functional relaxes from the last one's structure, and stops once it's predicted to gain under 8 meV more (16 in r²SCAN, after its first step), so distances may be a few hundredths of an Å off its own minimum, or still the last one's. One k-point can split bonds that should be equal, by as much as 6% for a soft centre in a narrow gap, and so a splitting of that size doesn't show a real distortion. A guest's move off its site may be false too. Orbitals are Kohn–Sham ones at the supercell's one k-point, which misses the band edges, and count from that functional's own valence-band top with no correction for the cell's charge, so they aren't transition levels. The nearest atoms needn't all be bonded.", "host_band_edges_on_r²SCAN+rVV10's_structure_with_the_mean_potentials_aligned": {"r²SCAN+rVV10": {"valence_band_top_eV": 0.0, "conduction_band_bottom_eV": 1.06}, "HSE06": {"valence_band_top_eV": -0.24, "conduction_band_bottom_eV": 1.18}}, "host_static_permittivity_in_r²SCAN_principal_values": [12.5, 12.5, 12.5], "r²SCAN+rVV10": {"moments_and_shares": "within VASP's atomic spheres", "nearest_atoms_of_the_replaced_atom_Å": {"P": [2.54, 2.55, 2.55, 2.55]}, "by_charge": {"-1": {"nearest_atoms_Å": {"P": [2.54, 2.54, 2.55, 2.55]}, "guest_off_its_site_Å": 0.0, "largest_move_of_a_host_atom_Å": 0.04, "the_cell's_moment_μB": 0, "highest_filled_orbital": {"eV": 0.03, "percent_on_the_guest": 3}, "lowest_empty_orbital": {"eV": 2.17, "percent_on_the_guest": 0}}}}, "HSE06": {"moments_and_shares": "Hirshfeld's and Voronoi's, in our DFT code", "nearest_atoms_of_the_replaced_atom_Å": {"P": [2.54, 2.55, 2.55, 2.55]}, "by_charge": {"-1": {"no_atom_moved_in_this_functional": true, "nearest_atoms_Å": {"P": [2.54, 2.54, 2.55, 2.55]}, "guest_off_its_site_Å": 0.0, "largest_move_of_a_host_atom_Å": 0.04, "the_cell's_moment_μB": 0, "highest_filled_orbital": {"eV": -0.02, "percent_on_the_guest": 2}, "lowest_empty_orbital": {"eV": 2.62, "percent_on_the_guest": 0}}}}, "DD-RSH-CAM": {"moments_and_shares": "Hirshfeld's and Voronoi's, in our DFT code", "nearest_atoms_of_the_replaced_atom_Å": {"P": [2.54, 2.55, 2.55, 2.55]}, "by_charge": {"-1": {"no_atom_moved_in_this_functional": true, "nearest_atoms_Å": {"P": [2.54, 2.54, 2.55, 2.55]}, "guest_off_its_site_Å": 0.0, "largest_move_of_a_host_atom_Å": 0.04, "the_cell's_moment_μB": 0, "highest_filled_orbital": {"eV": -0.02, "percent_on_the_guest": 2}, "lowest_empty_orbital": {"eV": 2.7, "percent_on_the_guest": 0}}}}}, "structure": {"host": {"relaxed_in": "r²SCAN+rVV10", "relaxed_by": "our DFT code", "cell": {"a": 5.886}, "sites": [["In", "4a", 0, 0, 0], ["P", "4c", 0.25, 0.25, 0.25]], "starting_structure": "a measured one from the Crystallography Open Database"}, "defect_in_r²SCAN+rVV10": {"supercell_vectors_Å": [[-8.829, 0.0, 8.829], [0.0, 8.829, 8.829], [-8.829, 8.829, 0.0]], "the_16_nearest_atoms_from_the_guest_by_charge_Å": {"-1": [["P", -1.47, 1.46, -1.46], ["P", 1.46, 1.47, 1.47], ["P", 1.47, -1.47, -1.48], ["P", -1.48, -1.47, 1.47], ["In", 2.92, 0.03, 2.93], ["In", 2.93, 2.93, 0.02], ["In", -2.93, 0.02, -2.93], ["In", -0.03, 2.93, -2.93], ["In", 2.93, -2.93, -0.03], ["In", 0.02, 2.93, 2.93], ["In", -0.03, -2.93, 2.93], ["In", -2.93, 2.93, -0.02], ["In", 0.02, -2.93, -2.93], ["In", -2.94, -2.93, 0.03], ["In", 2.93, -0.02, -2.94], ["In", -2.94, -0.02, 2.93]]}}}, "notes": {"on all the methods": ["Charges from +1 to −1 were calculated, in a supercell of 54 atoms whose images lie 12.5 Å apart. There, at one mean-value k-point, away from Γ, VASP relaxed 14 defect structures with PBEsol, and then, with r²SCAN+rVV10, the best at each charge that the defect held. A relaxation stops, often at its first step in the second functional, once it is predicted to gain under 4 meV more in the first or 8 meV in the second (16 after its first step), and that gain is counted. One that runs out of steps may have up to 50 meV left. The size correction (after Kumagai and Oba) uses a static permittivity of 12.5. Of the structures in PBEsol, 4 began from random distortions, at a charge of −1. Where PBEsol left other forms near the best there, the lowest few were relaxed in r²SCAN+rVV10 too. That stage found no clearly lower state that is counted. After all that, one more structure was supplied, since other runs of ours suggested a lower state or a further stable charge. At +1 there was one from a separate search of ours for the same defect, in r²SCAN and HSE06, whose moves of the atoms were copied from a wider supercell. That one was relaxed in r²SCAN+rVV10 in the first supercell and, if it was sound there, in the larger one, which decides. That lowered r²SCAN+rVV10's own state by 0.46 eV at +1. No such find was supplied at other charges, whose changes in the larger supercell stay as they were.", "At a charge of −1, it has 4 P at 2.55 Å, where In had 4 P at 2.55 Å.", "Only the nearest neighbours are listed, so longer bonds may be left out.", "Every value leaves out spin–orbit coupling, which in r²SCAN+rVV10 narrows the host's gap by 0.03 eV (3%).", "The host was relaxed with its symmetry kept. On a coarser k-mesh that both codes took, VASP's gap with the supercell's PAW files differs from our DFT code's in HSE06 by −0.004 eV (−0.2%), and in DD-RSH-CAM by −0.016 eV (−1.1%).", "DD-RSH-CAM's share of exact exchange comes from the electronic permittivity in r²SCAN, and wasn't made self-consistent. Fitted to the screening in the random-phase approximation on r²SCAN's bands, its inverse range is 1.20 Å⁻¹.", "The search can still miss a lower structure. In 91 settled defects of a random sample, twelve further random starting structures at each charge that they held lowered the least energy at some Fermi level by over 0.1 eV in 11, in r²SCAN's first supercell. The median of those falls was 0.4 eV (17% of the gap), and the largest 1.9 eV. Counting unstable charges too, 27 of 424 states fell by over 0.1 eV. This record's values include no such further random structures.", "To scale any error here, 0.1 eV is 7.1% of this crystal's gap in HSE06. The tests and other runs of ours that the methods' notes cite mostly used earlier builds of the programs."], "on r²SCAN+rVV10": ["Aligned by the mean electrostatic potential, HSE06's valence-band top lies 0.24 eV below r²SCAN+rVV10's, and its conduction-band bottom 0.12 eV above r²SCAN+rVV10's, whose gap is 1.06 eV with the supercell's settings. Unless it is said below, a deep level stays put while those edges move, so its depth changes by that edge's shift.", "With r²SCAN+rVV10, VASP also relaxed the states that are stable or nearly so in a larger supercell, of 128 atoms whose images lie 16.6 Å apart, and corrected them likewise. That changed their energies by +0.10 eV at +1 and 0.00 eV at −1. In that cell they and the perfect crystal were last relaxed with four k-points in place of one, which by itself changed their energies by up to 0.02 eV. The results include those changes, while the structures are the first cell's. Any other charge takes the change of the nearest one that was repeated. Counting from the valence-band top, the first cell alone gave (0/−1) shallow, about 0.045 eV from the valence-band top by a hydrogen-like model.", "The level (0/−1) is shallow: no deeper state of its hole was found by a search that began in PBEsol, and a hydrogen-like model with a calculated band mass of 0.52 free-electron masses binds it by roughly 0.045 eV. No positive state was found to be stable in the gap (though the crossing (+1/−1) lies only 0.29 eV inside the valence band).", "At a charge of +1 it or the atoms near it can rearrange, but the best such structure that was found misses being stable by 0.62 eV where it comes nearest: it has 3 P at 2.48 to 2.54 Å, where In had 4 P at 2.55 Å (of which 1 P is now 3.71 Å away), and 2 P atoms have moved 1.0 Å off their sites, and two P have formed a bond of 2.26 Å.", "With the Fermi level less than 0.29 eV below the conduction-band bottom its energy is below zero, so it would form until it had pushed the Fermi level back.", "The chemical potentials rest on energies at 0 K in r²SCAN+rVV10, by our DFT code, of the elements, the host and any competing phases, each relaxed within its symmetry and searched for lower magnetic states in small cells. Those phases were picked from lists of known and predicted crystals by earlier calculations and learned potentials' estimates, so one may have been missed. Unmeasured cells that seem to be only the host with a little of the guest weren't counted."], "on HSE06": ["Our DFT code then relaxed the perfect cell and four of the defect's structures in HSE06, on the same lattice but without dispersion forces. The perfect cell's atoms hardly moved. The valence-band top is the perfect cell's highest level, moved by HSE06's step from its k-point to the true top, and the gap of 1.4 eV is HSE06's by our DFT code.", "At each structure's end our DFT code searched for a lower electronic state, with the net spin free. The atoms were held in that search, so it can miss a state that is lower only once they have moved. For the states that count it found none more than 0.03 eV lower.", "Last, this hybrid relaxed the defect straight from each supplied structure. At +1 that gave the state that counts, whose gain on relaxing is from there.", "With r²SCAN+rVV10, VASP also relaxed the states that are stable or nearly so in a larger supercell, of 128 atoms whose images lie 16.6 Å apart, and corrected them likewise. That changed their energies by +0.10 eV at +1 and 0.00 eV at −1. In that cell they and the perfect crystal were last relaxed with four k-points in place of one, which by itself changed their energies by up to 0.02 eV. HSE06 wasn't run in that cell, and its energies at those charges are given the same changes. Any other charge takes the change of the nearest one that was repeated.", "As the Fermi level rises through the gap, the defect's charge goes from 0 to −1. (0/−1) is shallow: no deeper state of its hole was found, and a hydrogen-like model with a calculated band mass of 0.52 free-electron masses binds it by roughly 0.045 eV. No positive state was found to be stable in the gap (though the crossing (+1/−1) lies only 0.24 eV inside the valence band).", "Counting from the valence-band top, the study from r²SCAN+rVV10's energies, in the same gap, has (0/−1) shallow, about 0.045 eV from the valence-band top by a hydrogen-like model.", "At a charge of +1 it can rearrange, but the best such structure that was found misses being stable by 0.53 eV where it comes nearest: it has 3 P at 2.48 to 2.54 Å, where In had 4 P at 2.55 Å (of which 1 P is now 3.77 Å away), and lies 0.3 Å off the site, and 2 P atoms have moved 1.0 Å off their sites, and two P have formed a bond of 2.26 Å.", "In HSE06 some of the charge is in a band at a charge of 0, so that state is left out.", "The defect's own relaxation in HSE06 gained 0.08 eV at +1 and 0.00 eV at −1.", "These further numbers aren't settled. A state at a charge of 0 isn't counted, since some of the charge is in a band. If it is counted, then by HSE06's own states, at +1, 0 and −1, (0/−1) lies 0.19 eV above the valence-band top. The energy of so spread a hole depends on the cell. At its one k-point, the perfect crystal's highest filled level lies 0.14 eV below the valence-band top, and the hole gains up to 0.10 eV by exchange with itself.", "A shallow level's depth isn't the hybrid's own, since the model takes the mass and permittivity that the study in r²SCAN used."], "on DD-RSH-CAM": ["Our DFT code then relaxed the perfect cell and four of the defect's structures in DD-RSH-CAM, on the same lattice but without dispersion forces. The perfect cell's atoms hardly moved. The valence-band top is the perfect cell's highest level, moved by DD-RSH-CAM's step from its k-point to the true top, and the gap of 1.5 eV is DD-RSH-CAM's by our DFT code. DD-RSH-CAM's share of exact exchange falls from 100% at short range to 10% at long range, which is the inverse of the crystal's electronic permittivity, and is half way between at 0.4 Å.", "At each structure's end our DFT code searched for a lower electronic state, with the net spin free. The atoms were held in that search, so it can miss a state that is lower only once they have moved. For the states that count it found none more than 0.03 eV lower.", "Last, this hybrid relaxed the defect straight from each supplied structure. At +1 that gave the state that counts, whose gain on relaxing is from there.", "With r²SCAN+rVV10, VASP also relaxed the states that are stable or nearly so in a larger supercell, of 128 atoms whose images lie 16.6 Å apart, and corrected them likewise. That changed their energies by +0.10 eV at +1 and 0.00 eV at −1. In that cell they and the perfect crystal were last relaxed with four k-points in place of one, which by itself changed their energies by up to 0.02 eV. DD-RSH-CAM wasn't run in that cell, and its energies at those charges are given the same changes. Any other charge takes the change of the nearest one that was repeated.", "As the Fermi level rises through the gap, the defect's charge goes from 0 to −1. (0/−1) is shallow: no deeper state of its hole was found, and a hydrogen-like model with a calculated band mass of 0.52 free-electron masses binds it by roughly 0.045 eV. No positive state was found to be stable in the gap (though the crossing (+1/−1) lies only 0.19 eV inside the valence band).", "Counting from the valence-band top, the study from r²SCAN+rVV10's energies, in HSE06's gap of 1.4 eV, has (0/−1) shallow, about 0.045 eV from the valence-band top by a hydrogen-like model.", "At a charge of +1 it can rearrange, but the best such structure that was found misses being stable by 0.43 eV where it comes nearest: it has 3 P at 2.49 to 2.55 Å, where In had 4 P at 2.55 Å (of which 1 P is now 3.71 Å away), and 2 P atoms have moved 1.0 Å off their sites, and two P have formed a bond of 2.26 Å.", "In DD-RSH-CAM some of the charge is in a band at a charge of 0, so that state is left out.", "The defect's own relaxation in DD-RSH-CAM gained 0.11 eV at +1 and 0.00 eV at −1.", "These further numbers aren't settled. A state at a charge of 0 isn't counted, since some of the charge is in a band. If it is counted, then by DD-RSH-CAM's own states, at +1, 0 and −1, (0/−1) lies 0.28 eV above the valence-band top. The energy of so spread a hole depends on the cell. At its one k-point, the perfect crystal's highest filled level lies 0.14 eV below the valence-band top, and the hole gains up to 0.17 eV by exchange with itself.", "A shallow level's depth isn't the hybrid's own, since the model takes the mass and permittivity that the study in r²SCAN used."]}, "run_times": ["HSE06 single point, with a search for lower states, in our DFT code (54 atoms): 141 s on 8 vCPUs (AMD EPYC).", "HSE06 relaxation, with a search for lower states, in our DFT code (54 atoms): 51 s on 8 vCPUs (AMD EPYC).", "HSE06 band edges of the host in our DFT code (2 atoms): 5 s on 16 vCPUs (AMD EPYC).", "HSE06 relaxation, with a search for lower states, in our DFT code, 3 runs (54 atoms): 12 to 22 s each on one H200.", "DD-RSH-CAM single point, with a search for lower states, in our DFT code (54 atoms): 185 s on 8 vCPUs (AMD EPYC).", "DD-RSH-CAM relaxation, with a search for lower states, in our DFT code (54 atoms): 76 s on 8 vCPUs (AMD EPYC).", "DD-RSH-CAM band edges of the host in our DFT code (2 atoms): 6 s on 16 vCPUs (AMD EPYC).", "DD-RSH-CAM relaxation, with a search for lower states, in our DFT code, 3 runs (54 atoms): 20 to 25 s each on one H200.", "HSE06 relaxation, with a search for lower states, in our DFT code (54 atoms): 13 s on one H100.", "DD-RSH-CAM relaxation, with a search for lower states, in our DFT code (54 atoms): 35 s on one H100.", "HSE06 single point of a reference in our DFT code, 2 runs (1 to 2 atoms): 15 to 17 s each on 8 vCPUs (AMD EPYC).", "r²SCAN+rVV10 single point, with a search for lower states, in our DFT code, 2 runs (54 atoms): 28 to 44 s each on 8 vCPUs (AMD EPYC).", "r²SCAN+rVV10 single point of a reference in our DFT code, 2 runs (1 to 2 atoms): 3 to 4 s each on 8 vCPUs (AMD EPYC)."]}